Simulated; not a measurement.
{"formula": "CaGe(BO3)2", "space_group": "R-3", "property": "Raman spectrum", "method": {"name": "harmonic modes at Γ, from force constants, Born charges and Raman tensors by perturbation theory in r²SCAN, with Placzek's formula for a powder's areas at 532 nm and 300 K, off resonance", "program": "The DFT code, with our own scripts for the modes, their symmetries and their areas", "known_error": "In our tests on 40 insulators, half of 110 measured Raman lines were met within 1.4%, and nine in ten within 7%; the line of largest area was the one that is measured strongest in 8 of 10 crystals (whose spectra we took from memory), and no efficiency was set against a measured one."}, "notes": ["Strongest means of largest area. Widths aren't calculated, and a narrow line may stand taller.", "Only a few kinds of bond are examined in naming a mode's motion, so it may also stretch others.", "The remaining notes are on the crystal's structure and ground state.", "The gap in r²SCAN is typically 20 to 30% too narrow, by our tests."], "values": {"lines_allowed_by_symmetry": 8, "strongest_line_cm-1": 462, "strongest_line_percent_of_area": 63, "strongest_line_efficiency_1e-9_per_cm_per_sr": 72, "total_efficiency_1e-9_per_cm_per_sr": 110, "lines": [{"frequency_cm-1": 231, "symmetry": "Eg", "area_percent_of_strongest": 11, "kinetic_energy_and_motion": "O 90%; shifts BO₃ groups"}, {"frequency_cm-1": 325, "symmetry": "Ag", "area_percent_of_strongest": 5, "kinetic_energy_and_motion": "O 91%; turns BO₃ groups"}, {"frequency_cm-1": 412, "symmetry": "Eg", "area_percent_of_strongest": 15, "kinetic_energy_and_motion": "O 94%; turns BO₃ groups"}, {"frequency_cm-1": 462, "symmetry": "Ag", "area_percent_of_strongest": 100, "kinetic_energy_and_motion": "O 70%, B 30%; shifts BO₃ groups"}, {"frequency_cm-1": 663, "symmetry": "Eg", "area_percent_of_strongest": 3, "kinetic_energy_and_motion": "O 93%; bends BO₃ groups"}, {"frequency_cm-1": 752, "symmetry": "Ag", "area_percent_of_strongest": 16, "kinetic_energy_and_motion": "B 61%, O 39%; bends BO₃ groups"}, {"frequency_cm-1": 979, "symmetry": "Ag", "area_percent_of_strongest": 2, "kinetic_energy_and_motion": "O 100%; stretches B–O symmetrically"}, {"frequency_cm-1": 1241, "symmetry": "Eg", "area_percent_of_strongest": 7, "kinetic_energy_and_motion": "B 76%, O 24%; stretches B–O antisymmetrically"}], "optical_modes_by_where_symmetry_allows_them": {"Raman": "4Ag + 4Eg", "infrared": "5Au + 5Eu"}, "mean_electronic_permittivity": 3.11}, "structure": {"cell": {"a": 4.708, "c": 15.637}, "sites": [["Ca", "3a", 0, 0, 0], ["Ge", "3b", 0, 0, 0.5], ["B", "6c", 0, 0, 0.2335], ["O", "18f", 0.0207, 0.4013, 0.9042]], "relaxed_in": "r²SCAN", "starting_structure": "a calculated one, made by putting other elements into a structure from the Materials Project or the Crystallography Open Database and relaxing it with the learned potential PET-OMat"}, "ground_state": {"method": "r²SCAN", "program": "dft", "energy_above_hull_meV_per_atom": 6, "magnetic_order": "none"}, "notes_on_the_results": {"notes": ["In the vibration at 462 cm⁻¹, with the largest move of an atom taken as 0.1 Å, the first-order changes of length include +0.05 Å for Ge–O (1.89 Å long) and −0.07 Å for Ca–O (2.37 Å long).", "A separate calculation of its harmonic spectrum, by frozen waves, found no imaginary mode at its own wavevectors."]}, "run_times": {"this_property": ["r²SCAN DFPT Γ-point phonons, permittivity and Born charges with their ground state (10 atoms, 100 k-points, further k-points of its own for the field's response): 17 s on 4 vCPUs (Intel Xeon 6975P-C).", "r²SCAN DFPT Raman tensors and χ⁽²⁾ with their ground state (10 atoms, 4×4×4 k-mesh, further k-points of its own for the field's response): 7 s on 16 vCPUs (AMD EPYC).", "Together these used 3.0 vCPU-minutes."]}}